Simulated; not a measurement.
{"formula": "NaF", "space_group": "Fm-3m", "property": "the gap in a hybrid whose exact exchange follows the crystal's screening at every distance", "method": {"name": "a range-separated dielectric-dependent hybrid, starting from the crystal as relaxed in r²SCAN", "program": "dft", "run_in": "DD-RSH-CAM", "in_general": "DD-RSH-CAM (Chen et al., 2018, Phys. Rev. Materials 2, 073803) has full exact exchange at short range, and at long range a share 1/ε∞, by r²SCAN. Elements beyond Ni bring spin–orbit coupling, except beside some lanthanides. Zero-point motion is omitted. On 37 semiconductors without O or Cu, at measured cells, its mean error was 0.16 eV, and plain HSE06's 0.22. Many oxides' gaps are 0.5 to 1 eV too wide. The DFT code gives the permittivity, the screening and the levels. Our own scripts fit the range, and find the band edges, taking levels between the k-mesh's points from a like hybrid of shorter range.", "caveats": ["DD-RSH-CAM tends to overestimate gaps over 10 eV. In our tests four that it put at 13.7 to 23.7 eV were 0.6 to 2.1 eV too wide, with zero-point motion allowed for."]}, "notes": ["The DFT code calculated the crystal as relaxed in r²SCAN, with no atom moved, and made its orbitals self-consistent in the dielectric-dependent hybrid DD-RSH-CAM. Here its share of exact exchange falls from 100% at short range to 55.1% at long range, and the rest is PBE's. The share is half way down when two electrons are 0.33 Å apart.", "The share at long range is the inverse of the electronic permittivity, which by perturbation theory in r²SCAN is 1.82.", "DD-RSH-CAM tends to overestimate gaps over 10 eV. In our tests four that it put at 13.7 to 23.7 eV were 0.6 to 2.1 eV too wide, with zero-point motion allowed for."], "values": {"band_gap_by_DD-RSH-CAM_in_eV": 13.71, "excess_of_the_least_direct_gap_over_the_band_gap_by_DD-RSH-CAM_in_eV": 0, "electronic_permittivity_by_r²SCAN": 1.82, "inverse_range_of_the_screening_in_Å⁻¹": 1.45}, "structure": {"cell": {"a": 4.594}, "sites": [["Na", "4a", 0, 0, 0], ["F", "4b", 0.5, 0.5, 0.5]], "relaxed_in": "r²SCAN", "starting_structure": "a measured one from the Crystallography Open Database"}, "notes_on_the_results": {"notes": ["The inverse range, μ = 1.45 Å⁻¹, is fitted to the screening, as calculated at 112 wavevectors in the random-phase approximation on r²SCAN's bands.", "Band gap in DD-RSH-CAM, without spin–orbit coupling: 13.71 eV, direct, at Γ."]}, "run_times": {"this_calculation": ["r²SCAN DFPT permittivity and Born charges with their ground state (2 atoms, 7×7×7 k-mesh): 5 s on 4 vCPUs (Intel Xeon).", "RPA@r²SCAN dielectric matrix at one q-point with its ground state (2 atoms, 16 k-points, 218 empty bands, 150 eV screening cutoff): 1 s on 4 vCPUs (Intel Xeon).", "DD-RSH-CAM single point (2 atoms, 6×6×6 k-mesh): 2 s on 16 vCPUs (Intel Xeon).", "Together these used 56 vCPU-seconds."]}}